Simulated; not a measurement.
{"formula": "Hf2O(PO4)2", "space_group": "C2/m", "property": "lattice thermal conductivity", "of": {"temperature_K": 600}, "method": {"name": "the phonons' Boltzmann equation with three-phonon, four-phonon and isotope scattering, and wave-like tunnelling between branches, on forces from r²SCAN", "program": "The DFT code, phono3py 4.13 and FourPhonon 1.3, with our own scripts for the force constants", "known_error": "In our test of r²SCAN near 300 K on 44 crystals that are bonded in three dimensions, it lay typically 13% above single crystals' measured values and 50% above polycrystals', and one in ten was off by a factor of 2."}, "notes": ["The crystal is taken as perfectly ordered, and any mixing of its elements on one kind of site, as in a solid solution, would usually lower the conductivity, and greatly if their masses differ widely.", "The conductivity is a mean over directions, for the perfect lattice as it is at 0 K, whether or not that survives to this temperature.", "The force constants were fitted to the forces in 70 randomly displaced supercells, with Born charges found by perturbation theory with r²SCAN.", "The strongest bonds set the cubic forces' share, which says little of a loosely held atom.", "The carriers' medians are weighted by the heat that each mode carries, and that of the free path needn't be the product of the other two. These medians follow whichever modes still carry the heat, so more scattering can raise them.", "The carriers' speed along a direction is only its part that way, and the figures that name no direction are of the mean.", "Branches are counted from the lowest at each wavevector.", "The phonons' mesh has 210 wavevectors, and a listed mode's share of the heat is that of all its equivalent wavevectors together. The modes nearest Γ also stand for the longer waves that the mesh misses, so their shares, and those of the lowest frequencies, depend on the mesh. The four-phonon rates are sampled at random, so the lifetime and share of a mode that is scattered mostly that way can be far off.", "Tunnelling between branches is in the conductivity, and is left out of the shares of the heat and of the medians.", "The grains' walls are taken to scatter every phonon. The values by axis within one grain have the bulk crystal's tunnelling.", "An element's sites are numbered in the order in which the structure lists them.", "Wavevectors q are in the reciprocal axes of the conventional cell.", "The values leave out spin–orbit coupling.", "The remaining notes are on the crystal's structure and ground state.", "The gap in r²SCAN is typically 20 to 30% too narrow, by our tests."], "values": {"conductivity_W_per_m_K": 2.9, "conductivity_by_axis_W_per_m_K": {"a": 2.4, "b": 4.1, "c": 1.6}, "principal_conductivities_W_per_m_K": [1.6, 3.0, 4.1], "isotopically_pure_conductivity_W_per_m_K": 2.9, "conductivity_in_100_nm_grains_W_per_m_K": 2.4, "conductivity_by_axis_within_one_100_nm_grain_W_per_m_K": {"a": 1.8, "b": 3.5, "c": 1.3}, "frequency_below_which_heat_is_carried_in_100_nm_grains_cm-1": {"50%": 68, "90%": 227}, "percent_of_heat_by_the_lowest_three_branches_in_100_nm_grains": 60, "lattice_thermal_diffusivity_mm2_per_s": 1.1, "isochoric_heat_capacity_MJ_per_m3_K": 2.75, "heat_carriers": {"median_free_path_nm": 15, "median_speed_km_per_s": 2.8, "median_lifetime_ps": 4.1, "percent_of_heat_capacity_that_carries_half_the_heat": 0.89}, "heat_carriers_along_the_best_direction": {"median_speed_km_per_s": 2.8, "median_lifetime_ps": 2.4, "percent_of_heat_capacity_that_carries_half_the_heat": 0.89}, "heat_carriers_along_the_worst_direction": {"median_speed_km_per_s": 1.6, "median_lifetime_ps": 8.0, "percent_of_heat_capacity_that_carries_half_the_heat": 0.24}, "frequency_below_which_heat_is_carried_cm-1": {"50%": 63, "90%": 174}, "percent_of_heat_by_frequency_cm-1": {"0 to 50": 38, "50 to 100": 40, "100 to 150": 10, "150 to 200": 3, "200 to 250": 1, "250 to 300": 1, "300 to 350": 1, "350 to 400": 2, "over 400": 4}, "percent_of_heat_by_branch": {"1": 27, "2": 28, "3": 13, "4": 5, "5": 4, "6": 2, "7 to 78": 21}, "modes_that_carry_the_most_heat": [{"branch": 1, "at": "q = (1/3, 0, −1/5)", "equivalent_wavevectors": 2, "frequency_cm-1": 20, "speed_km_per_s": 2.3, "lifetime_ps": 64, "percent_of_heat": 3.0}, {"branch": 2, "at": "q = (0, 1/7, 0)", "equivalent_wavevectors": 2, "frequency_cm-1": 20, "speed_km_per_s": 2.8, "lifetime_ps": 48, "percent_of_heat": 2.9}, {"branch": 1, "at": "q = (0, 1/7, 0)", "equivalent_wavevectors": 2, "frequency_cm-1": 18, "speed_km_per_s": 2.5, "lifetime_ps": 61, "percent_of_heat": 2.8}, {"branch": 2, "at": "q = (1/3, 1/7, −1/5)", "equivalent_wavevectors": 4, "frequency_cm-1": 37, "speed_km_per_s": 3.8, "lifetime_ps": 11, "percent_of_heat": 2.3}, {"branch": 2, "at": "q = (0, 1/7, 1/5)", "equivalent_wavevectors": 4, "frequency_cm-1": 47, "speed_km_per_s": 4.3, "lifetime_ps": 7.1, "percent_of_heat": 2.0}, {"branch": 3, "at": "q = (0, 1/7, 1/5)", "equivalent_wavevectors": 4, "frequency_cm-1": 68, "speed_km_per_s": 6.7, "lifetime_ps": 2.9, "percent_of_heat": 2.0}, {"branch": 1, "at": "q = (1/3, 0, 0)", "equivalent_wavevectors": 2, "frequency_cm-1": 27, "speed_km_per_s": 2.4, "lifetime_ps": 37, "percent_of_heat": 1.9}, {"branch": 2, "at": "q = (0, 0, 1/5)", "equivalent_wavevectors": 2, "frequency_cm-1": 26, "speed_km_per_s": 2.9, "lifetime_ps": 24, "percent_of_heat": 1.9}], "heat_capacity_weighted_anharmonic_linewidth_percent_of_frequency": 4.0, "cubic_forces_at_classical_thermal_displacements_percent_of_harmonic": 18, "four_phonon_percent_of_heat_carrying_phonons_scattering": 25, "tunnelling_percent_of_conductivity": 17}, "structure": {"cell": {"a": 13.692, "b": 6.59, "c": 10.075, "beta": 131.69}, "sites": [["Hf", "4i", 0.0571, 0, 0.4028], ["Hf", "4i", 0.3158, 0, 0.8649], ["P", "4i", 0.1698, 0, 0.0427], ["P", "4i", 0.4075, 0, 0.6639], ["O", "4i", 0.0327, 0, 0.8566], ["O", "4i", 0.1142, 0, 0.6565], ["O", "4i", 0.2667, 0, 0.5963], ["O", "4i", 0.2732, 0, 0.025], ["O", "4i", 0.4847, 0, 0.8668], ["O", "8j", 0.0696, 0.3108, 0.3965], ["O", "8j", 0.1849, 0.1899, 0.1422]], "relaxed_in": "r²SCAN", "starting_structure": "a calculated one from the Materials Project"}, "ground_state": {"method": "r²SCAN", "program": "dft", "energy_above_hull_meV_per_atom": 0, "magnetic_order": "none"}, "notes_on_the_results": {"notes": ["The direction of the lowest principal value lies 2° from c.", "The conductivity would be 39% higher without four-phonon scattering, and unchanged in the relaxation-time approximation.", "Our own correction for the longest sound waves, which phono3py's mesh samples poorly, gives 13% of the conductivity.", "Tunnelling isn't calculated again for the mean values without four-phonon scattering, with one isotope of each element and in grains, but is held at 0.50 W/(m K).", "By the fitted force constants, the lowest optical mode at Γ is 54 cm⁻¹, moving the atoms mostly along b, with 55% of its kinetic energy on Hf (44% on Hf1 and 11% on Hf2) and 41% on O (23% on O6); and the lowest mode of the waves that double the cell, at q = (0, 0, 1/2), is 44 cm⁻¹, moving the atoms mostly along b, with 67% of its kinetic energy on Hf (56% on Hf2 and 11% on Hf1), 23% on O (10% on O7) and 10% on P.", "A separate calculation of its harmonic spectrum, by frozen waves, found no imaginary mode at its own wavevectors."]}, "run_times": {"this_property": ["Drawing of randomly displaced supercells: 4 s on 4 vCPUs (AMD EPYC).", "r²SCAN single point, 74 runs: from 9 s (78 atoms, 4 k-points) to 52 s (130 atoms, 2×2×2 k-mesh) on 16 vCPUs (AMD EPYC), summing to 22 min.", "r²SCAN DFPT permittivity and Born charges with their ground state (26 atoms, 36 k-points, further k-points of its own for the field's response): 23 s on 16 vCPUs (AMD EPYC).", "phono3py and FourPhonon, phonon Boltzmann transport with three-phonon scattering and randomly sampled four-phonon processes, after a fit of force constants to given forces (26 atoms, 210 three-phonon q-points): 6.8 min on 16 vCPUs (Intel Xeon).", "Together these used 7.7 vCPU-hours."]}}